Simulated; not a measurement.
{"film": "hydrogenated amorphous silicon carbide (SiC:H) with 42% H", "gas": "N₂", "method": "Plane-wave PAW DFT in VASP 6.6.1, at Γ, in fixed periodic cells with one neutral molecule or atom of the gas. The learned potential PET-MAD-S 1.6, with D3, proposed the sites and paths, and chose the optimiser's steps. Any structure here was then relaxed on r²SCAN+rVV10's own forces, with a cutoff of 400 eV and VASP's standard PAW datasets for most non-metals. Those settings also gave the vibrations, and leave multiple bonds such as N₂'s about 1% too long. Energies are single points at those structures, with more accurate datasets and a cutoff of 600 eV, in r²SCAN+rVV10, rev-vdW-DF2, PBE0-D3(BJ) and r²SCAN. The last lacks long-range dispersion, and any of them may prefer another site or path than the first's. Spin is assumed to be absent. Energies have no zero-point or thermal term, unless they say so.", "cells": "The film is modelled by 5 periodic cells, with no surface, which were chosen from 12 for a low energy and a wide gap. Each was built from chosen groups, with no dangling bond, by Wooten, Winer and Weaire's bond switching on our own rough springs, at a chosen 1.95 g/cm³, so its chemistry is assumed, and a deposited film has more defects. The learned potential PET-MAD-S 1.6 then relaxed each, with or without a brief anneal, and kept whichever of 70 or more local disturbances lowered it, and r²SCAN+rVV10 relaxed it to zero stress. This case tried 5 of them, with their atoms relaxed again in VASP.", "check_against_measurements": "This case has no verdict of its own. r²SCAN+rVV10's medians, with zero-point energy, were compared with measurements by marks that were set beforehand. For He, Ne, H₂, O₂, Ar and N₂ in plain, melt-quenched amorphous SiO₂ they're 0.07 eV from silica glass's heats of solution on average, and five bind too strongly. That passes the mark of 0.1 eV, but is 64% of their mean size, so it shows little more than that they're small. SiO₂ of ordinary density that was built by bond switching does the same.", "known_errors": "These are in r²SCAN+rVV10, with percentages of the values' mean size. A case's cells scatter by 0.12 eV (33%) on average, as a standard deviation, so a median of five is itself rough. In cells of 22 films, nearly all of light elements, eight k-points, relaxing at the final settings, or single points in a second code (our DFT code) each moved the value by at most 0.006 eV (under 2%) on average, as did eight copies of the cell with one molecule, in the learned potential. A harder search from another seed found a site more than 0.05 eV lower in 1 of 30 cells, by 0.38 eV (57% of that one).", "film_alone": {"atoms_in_a_cell": {"Si": 40, "C": 44, "H": 60}, "density_g_per_cm3": 1.96, "median_gap_at_Γ_eV": {"r²SCAN+rVV10": 3.07, "rev-vdW-DF2": 2.79, "PBE0-D3(BJ)": 4.47, "r²SCAN": 3.1}}, "definitions": "A cell's energy of solution is that of moving one molecule or atom from the vacuum to the lowest site found in that cell, and is negative where it binds. The gas has to stay whole, with no new covalent bond, though it may bind to a metal's ion, and H₂O, NH₃, HF and H₂ to any cation. The potential relaxed it from dozens of starts in each cell, and r²SCAN+rVV10 from the lowest few of those. A real film also has rare sites that cells so small lack, which could hold the first of a gas more tightly. The gas's vibrations are harmonic, with the film held. One whose force constant is negative or under 0.05 eV/Å² is listed as soft, and is raised to that wherever it's used. The film's strain energy is that of its atoms as they stand, with the gas taken away, minus the relaxed film's. Two of the film's atoms count as bonded up to 0.33 Å beyond their covalent radii's sum, but not a metal to a metal, Si or Ge, nor two cations that only share an edge. A bond is listed as broken or made only if their distance also changes by more than 0.5 Å.", "cells_with_a_value": 5, "free_gas_in_r²SCAN+rVV10": {"bonds_Å": [1.111], "wavenumbers_per_cm": [2500]}, "median_energy_of_solution_eV": {"r²SCAN+rVV10": 0.01, "rev-vdW-DF2": 0.07, "PBE0-D3(BJ)": 0.01, "r²SCAN": 0.27}, "methods_with_dispersion_agree": {"on_the_sign": true, "spread_eV": 0.06}, "r²SCAN+rVV10's_median_with_the_gas's_zero-point_energy_eV": 0.05, "by_cell": {"cell 1": {"energy_above_the_free_gas_eV": {"r²SCAN+rVV10": 0.03, "rev-vdW-DF2": 0.09, "PBE0-D3(BJ)": 0.03, "r²SCAN": 0.34}, "r²SCAN+rVV10": {"zero-point_energy_above_the_free_gas's_eV": 0.04, "gas's_wavenumbers_per_cm": [100, 100, 140, 180, 200, 2470], "gas's_bonds_Å": [1.114], "nearest_contacts_Å": "N···H 2.29, N···H 2.37, N···H 2.44, N···H 2.48, N···H 2.48, N···H 2.52", "gas's_Bader_charge": -0.07, "from_its_centre_to_the_untouched_film's_nearest_atom_Å": 2.27, "film's_largest_move_Å": "H 0.16", "film's_strain_energy_eV": 0.06, "film's_bonds_changed": "none", "gas's_atoms_from_its_centre_Å": "N -0.22 0.39 0.33; N 0.22 -0.39 -0.33", "film's_atoms_within_4_Å_of_that_centre": "H 0.07 1.13 -2.14; H -0.16 -2.23 0.97; H 1.60 1.60 1.64; H 2.42 -1.30 0.67; H 2.25 -0.09 -1.73; H -0.70 -1.90 -2.01; H -0.11 2.90 0.13; H -0.20 1.96 2.25; H 2.76 1.21 -0.63; C -1.14 -2.61 1.29; H -2.23 1.23 -1.85; H 0.75 -1.02 -2.92; H -1.67 2.69 -0.58; H 1.56 -2.90 -0.12; Si -1.63 -1.29 2.60; C -2.85 -0.12 1.84; C -0.74 3.24 -0.71; C 3.03 0.66 -1.54; Si 1.78 -0.49 2.93; C -0.06 -0.66 3.42; Si 0.09 2.59 -2.35; C 2.61 -1.61 1.70; C 2.29 1.22 2.41; C -0.98 -2.95 -1.88; Si -2.02 -3.04 -0.36; C -0.96 2.08 3.02; Si -2.63 1.65 2.31; C -3.36 -1.72 -0.93; C -2.60 0.89 -2.83; H 3.27 1.17 1.93"}}, "cell 2": {"energy_above_the_free_gas_eV": {"r²SCAN+rVV10": 0.31, "rev-vdW-DF2": 0.39, "PBE0-D3(BJ)": 0.31, "r²SCAN": 0.6}, "r²SCAN+rVV10": {"zero-point_energy_above_the_free_gas's_eV": 0.05, "gas's_wavenumbers_per_cm": [90, 120, 170, 230, 270, 2460], "gas's_bonds_Å": [1.115], "nearest_contacts_Å": "N···H 2.01, N···H 2.34, N···H 2.35, N···H 2.40, N···H 2.47, N···H 2.64", "gas's_Bader_charge": -0.07, "from_its_centre_to_the_untouched_film's_nearest_atom_Å": 2.08, "film's_largest_move_Å": "H 0.18", "film's_strain_energy_eV": 0.11, "film's_bonds_changed": "none", "gas's_atoms_from_its_centre_Å": "N -0.25 -0.20 0.46; N 0.25 0.20 -0.46", "film's_atoms_within_4_Å_of_that_centre": "H -2.03 -0.75 -0.29; H 1.28 0.00 2.23; H 2.33 -0.83 -0.77; H 0.10 1.20 2.38; H -0.85 2.57 -0.05; H -1.02 -2.04 -1.48; H -0.42 1.59 -2.38; H -1.98 1.47 -1.63; H 0.30 -1.53 -2.51; C 1.99 -0.80 2.06; H 1.41 -1.73 1.99; H 1.27 -2.79 -0.35; Si 0.39 3.06 0.61; C -0.77 -1.76 -2.50; Si 3.03 -0.69 0.54; H 1.60 2.30 -1.49; C 0.61 2.16 2.31; C -3.04 -1.11 -0.11; C -1.47 1.39 -2.60; H 1.48 0.50 -3.14; H -1.34 -2.07 2.55; C 1.77 3.07 -0.73; H -0.79 -0.56 3.60; Si -1.66 -0.33 -3.34; H -2.38 0.89 2.78"}}, "cell 3": {"energy_above_the_free_gas_eV": {"r²SCAN+rVV10": -0.18, "rev-vdW-DF2": -0.15, "PBE0-D3(BJ)": -0.17, "r²SCAN": 0.07}, "r²SCAN+rVV10": {"zero-point_energy_above_the_free_gas's_eV": 0.03, "gas's_wavenumbers_per_cm": [50, 80, 100, 120, 150, 2480], "gas's_bonds_Å": [1.113], "nearest_contacts_Å": "N···H 2.40, N···H 2.47, N···H 2.60, N···H 2.62, N···H 2.79, N···H 2.82", "gas's_Bader_charge": -0.03, "from_its_centre_to_the_untouched_film's_nearest_atom_Å": 2.46, "film's_largest_move_Å": "H 0.13", "film's_strain_energy_eV": 0.02, "film's_bonds_changed": "none", "gas's_atoms_from_its_centre_Å": "N -0.51 0.07 0.22; N 0.51 -0.07 -0.22", "film's_atoms_within_4_Å_of_that_centre": "H -0.97 -2.36 0.08; H 1.01 2.18 -0.87; H -1.66 -1.81 -1.54; H 1.18 -2.44 -1.02; H -1.36 2.15 -1.44; H 0.50 2.81 0.64; H 0.91 -1.63 2.26; H -1.03 0.51 2.75; H -1.71 -0.41 -2.62; C 0.80 3.13 -0.37; H 2.66 0.15 1.91; H -3.27 0.42 -0.53; H 3.06 1.04 -0.96; H 0.72 -1.12 -3.22; C -2.14 -1.40 -2.44; H -1.68 -2.24 2.19; H 0.73 2.35 -2.76; H 1.94 2.57 2.01; H 2.77 -2.58 0.46; Si -0.97 3.54 -1.04; C 1.79 -3.05 -1.70; H -2.05 3.20 1.13; C -1.87 0.48 3.46; Si -1.10 -3.82 0.29"}}, "cell 4": {"energy_above_the_free_gas_eV": {"r²SCAN+rVV10": -0.32, "rev-vdW-DF2": -0.33, "PBE0-D3(BJ)": -0.32, "r²SCAN": -0.08}, "r²SCAN+rVV10": {"zero-point_energy_above_the_free_gas's_eV": 0.02, "gas's_wavenumbers_per_cm": [50, 50, 60, 80, 100, 2480], "gas's_bonds_Å": [1.113], "nearest_contacts_Å": "N···H 2.61, N···H 2.77, N···H 2.82, N···H 2.82, N···H 2.84, N···H 2.87", "gas's_Bader_charge": -0.02, "from_its_centre_to_the_untouched_film's_nearest_atom_Å": 2.9, "film's_largest_move_Å": "H 0.04", "film's_strain_energy_eV": 0.0, "film's_bonds_changed": "none", "gas's_atoms_from_its_centre_Å": "N -0.39 0.05 0.40; N 0.39 -0.05 -0.40", "film's_atoms_within_4_Å_of_that_centre": "H -1.77 2.26 0.49; H -1.81 -2.31 -0.24; H -1.17 -1.36 -2.34; H -0.59 -2.39 1.84; H 1.52 2.56 -0.79; H 2.19 -1.93 1.06; H 0.46 2.21 -2.29; H 3.00 -0.82 -0.94; H 0.53 0.49 3.25; H 3.10 0.39 1.33; H -2.10 1.03 -2.62; H 0.41 0.89 -3.44; H 0.14 -3.62 -0.53; H -3.01 0.77 2.07; H 1.33 2.96 1.86; H 3.09 1.61 -1.54; C 0.07 -2.84 2.59; C -1.86 3.35 0.47; C 0.23 1.97 -3.34; H 2.21 -0.06 -3.19; H 0.31 -0.82 -3.84; C -1.87 -1.93 -2.96"}}, "cell 5": {"energy_above_the_free_gas_eV": {"r²SCAN+rVV10": 0.01, "rev-vdW-DF2": 0.07, "PBE0-D3(BJ)": 0.01, "r²SCAN": 0.27}, "r²SCAN+rVV10": {"zero-point_energy_above_the_free_gas's_eV": 0.04, "gas's_wavenumbers_per_cm": [50, 100, 140, 190, 190, 2470], "gas's_bonds_Å": [1.114], "nearest_contacts_Å": "N···H 2.43, N···H 2.53, N···H 2.59, N···H 2.60, N···H 2.62, N···H 2.67", "gas's_Bader_charge": -0.05, "from_its_centre_to_the_untouched_film's_nearest_atom_Å": 2.3, "film's_largest_move_Å": "H 0.30", "film's_strain_energy_eV": 0.05, "film's_bonds_changed": "none", "gas's_atoms_from_its_centre_Å": "N -0.13 -0.40 0.36; N 0.13 0.40 -0.36", "film's_atoms_within_4_Å_of_that_centre": "H 2.28 -0.65 0.54; H -2.15 1.29 0.80; H -0.22 -0.94 -2.58; H 1.72 -0.37 2.18; H -1.48 1.33 -2.08; H 2.71 0.23 -1.01; H 0.70 2.91 -0.06; H 1.06 2.34 1.56; C -2.91 0.52 0.71; C 2.62 -0.58 1.57; H -2.80 -0.20 1.52; Si -0.80 -2.24 -2.16; Si -3.10 -0.16 -1.03; C 1.41 2.99 0.76; C -2.50 -1.93 -1.32; H -1.46 3.13 0.25; C 3.10 1.22 -1.22; H -1.30 -2.54 2.14; C -2.58 1.23 -2.15; H 1.54 -3.05 -1.20; H 2.53 1.62 -2.07; C 0.63 -3.42 -1.70; Si 3.11 2.41 0.21"}}}, "run_times": ["r²SCAN+rVV10 relaxation and vibrations of the free gas, in VASP (2 atoms): 443 s on 16 vCPUs (Intel Xeon).", "single points in r²SCAN+rVV10, then rev-vdW-DF2, then r²SCAN, then PBE0-D3(BJ), in VASP, 16 runs (2 to 146 atoms): 156 to 1,780 s each on 16 vCPUs (AMD EPYC, Intel Xeon).", "r²SCAN+rVV10 relaxation of the film alone, in VASP, 9 runs (144 atoms): 176 to 566 s each on 16 vCPUs (AMD EPYC, Intel Xeon).", "the search for sites and paths with the learned potential PET-MAD-S 1.6, 5 runs (146 atoms): 4,152 to 9,756 s each on 16 vCPUs (AMD EPYC).", "r²SCAN+rVV10 relaxation of the gas at a site, in VASP, 12 runs (146 atoms): 230 to 546 s each on 16 vCPUs (AMD EPYC, Intel Xeon).", "r²SCAN+rVV10 search for the saddle at a top, in VASP, 12 runs (146 atoms): 410 to 849 s each on 16 vCPUs (AMD EPYC, Intel Xeon).", "r²SCAN+rVV10 relaxations from both sides of the highest top, in VASP, 5 runs (146 atoms): 1,885 to 2,582 s each on 16 vCPUs (AMD EPYC, Intel Xeon).", "single points in r²SCAN+rVV10, in VASP, 10 runs (144 atoms): 171 to 263 s each on 16 vCPUs (AMD EPYC, Intel Xeon).", "r²SCAN+rVV10 vibrations of the gas in the held film, in VASP, 10 runs (146 atoms): 621 to 1,280 s each on 16 vCPUs (AMD EPYC, Intel Xeon)."]}